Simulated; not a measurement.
{"title": "an adsorbed TiF₂ taking F from the terrace, and leaving as TiF₃, on Ti(0001) with 4 F on the cell's terrace", "sort": "a metal adatom's uptake of a ligand, and its desorption", "process": "chemical etching, by neutral molecules or atoms in a vacuum, with no ions, light or solvent", "equation": "*TiF₂ + *F → TiF₃(g)", "notation": "A star marks an atom or group that is bound to the metal, and (g) one molecule in the gas. The adatom is written with every ligand that touches it, whether or not that also touches the terrace.", "surface": "Ti(0001), with one Ti adatom as *TiF₂, and 4 further F on the terrace in each cell (3.4 per nm²). A learned potential relaxed 240 arrangements, and DFT 3 of the lowest that have just those ligands on the adatom, a further F near it and a whole terrace. The lowest that kept those ligands and the terrace in DFT began the search for paths. But the energies count from a form that r²SCAN+rVV10 puts about 0.14 eV lower. It came from a later check, which compared the minima that DFT had already met with any new ones that a learned potential proposed and DFT relaxed, with the further F at any distance. Another may be lower still.", "series": [{"series": "A metal's adatom takes a ligand from the terrace and desorbs (the element that it takes: F; the atoms of that element that it already has: 2; its other ligands, which are O atoms: 0; the atoms of that element on the cell's terrace: 4)", "what_changes": "the metal and its face", "here": "Ti on Ti(0001)"}, {"series": "A metal's adatom takes a ligand from the terrace and desorbs (the metal and its face: Ti on Ti(0001); the atoms of that element that it already has: 2; its other ligands, which are O atoms: 0; the atoms of that element on the cell's terrace: 4)", "what_changes": "the element that it takes", "here": "F"}, {"series": "A metal's adatom takes a ligand from the terrace and desorbs (the metal and its face: Ti on Ti(0001); the element that it takes: F; its other ligands, which are O atoms: 0; the atoms of that element on the cell's terrace: 4)", "what_changes": "the atoms of that element that it already has", "here": 2}, {"series": "A metal's adatom takes a ligand from the terrace and desorbs (the metal and its face: Ti on Ti(0001); the element that it takes: F; the atoms of that element that it already has: 2; its other ligands, which are O atoms: 0)", "what_changes": "the atoms of that element on the cell's terrace", "here": 4}], "method": {"slab": "The slab was cut from the bulk crystal, with 4 atomic layers. The lowest 2 are held at the bulk's places. For this record DFT relaxed all but the 32 held atoms of the slab's 71 (Ti₆₅F₆), in a periodic cell of 11.71 by 11.71 Å at 120° (1.19 nm²) that is 22.5 Å high.", "dft": "Plane-wave PAW DFT, with a cutoff of 570 eV (around which the plane waves fade out), a 3×3 mesh of k-points centred on Γ, Gaussian smearing of 0.2 eV and a dipole correction. Each gas is one molecule in a box, at the same cutoff. Structures were converged on r²SCAN+rVV10's own forces, to 0.03 eV/Å unless a doubt says otherwise, by our optimiser, in which a learned potential only chooses the next point. Each energy is then a single point with a search for lower electronic states, magnetic ones included. That search keeps the metal's magnetic order.", "search": "Paths were searched with the potential PET-MAD (PET-MAD-S 1.6, learned from r²SCAN without spin), with D3(BJ) added. From 4 choices of reacting atoms it relaxed 386 poses with the bonds half made, tried to climb from 17 of them to saddles, and drove the bonds from 40 other starts, and found 51 paths, repeats included. The choices were of these sorts: with F pulled along the terrace; with F pulled off the terrace. 6 of the lowest paths were then tried in DFT. The record gives the lowest, preferring those without side reactions. Each saddle has a negative curvature in DFT, and was followed down on both sides. A lower path, or another reaction altogether, may exist. Beside those counts, a second search from 49 new starts, with another learned potential, offered DFT three further paths. The path that is given came from it. The path leaves out a move of over 1 Å on the terrace. So a learned potential tried 261 hops, turns and uptakes, in search of a whole route, with any minima that the terrace's symmetry or an exchange of like atoms relates taken as one. DFT sized 1 route, by a few steps of relaxation at new minima, and across the proposed modes of new saddles.", "zero_point_terms": "They are harmonic, from the vibrations of 8 atoms at and around the reacting bonds, with all the others held.", "warnings": "The optimiser's points go through the program's interface for dynamics, which can warn of a trajectory's energy whenever the search jumps to an unrelated structure. A real change of electronic state at a given structure shows against its single point, and is then listed as a doubt."}, "known_errors": ["This sort of step hasn't been checked against measurements. In a related check of 14 measured bonds of H, O, Cl and I atoms to metals, r²SCAN+rVV10 overbound by a mean 12% (28% in the four with a halogen), where RPBE erred by 5%.", "In 25 such steps whose site and path were searched again, from other seeds and harder, the barrier moved by a mean 0.09 eV (16%). It fell by 0.1 to 0.2 eV in four, and rose by 0.1 to 0.5 eV in six. ", "Energies are electronic ones, extrapolated to no smearing, with no zero-point, thermal or entropy terms and no spin–orbit coupling. They hold for this slab and coverage, and the slab's size wasn't varied for this case.", "The adatom stands for one that a step edge, an ion or earlier etching has supplied, and the cost of making it isn't included. Real metals often etch through a thicker reacted layer, or as dimers and trimers, which weren't calculated."], "doubts": ["The leaving molecule has an open shell, for which semilocal DFT without spin–orbit coupling is less sure. That bears only on the energies to the gas.", "Some of these results are doubtful; see the notes after them."], "reacting_bonds": {"mechanism_searched": "The adatom binds one more F, which may also stay bound to the terrace. The path ends at the adsorbed TiF₃, if that has a minimum, and the desorption is then given only as an energy.", "bonds_to_form": ["Ti65–F69"], "bonds_free_to_break_or_stay": ["Ti50–F69", "Ti61–F69", "Ti62–F69"]}, "outcome": "Two saddles were found on the path. The step's largest rise is from the surface before the step to the products apart. The path's end is barely a minimum, and would hardly last. The barrier's saddle is that of the approach across the terrace, with the new bond's atoms still 4.2 Å apart. The barrier counts from before a move of 4.4 Å to the path's start, whose own saddle wasn't located. At the path's end the new ligand is on 2 terrace atoms.", "values": [{"quantity": "barrier", "definition": "The energy of saddle 1 less that of the surface before the step. It's the path's largest rise from a minimum to a later saddle. The path itself starts 0.47 eV above the latter, and no saddle between those two was converged. Another of the path's saddles or minima, which is less sure or has reacted further, would give 0.79 eV in rev-vdW-DF2 and 0.88 eV in RPBE.", "eV": {"r²SCAN+rVV10": 0.78, "rev-vdW-DF2": 0.74}, "zero_point_term_to_add_eV": {"r²SCAN+rVV10": -0.03}}, {"quantity": "reverse barrier", "definition": "The energy of saddle 2 less that of the path's end. It's the largest such rise on the way back from the path's end, from a minimum that has the new bond, and before any clearly lower one that lacks it.", "eV": {"r²SCAN+rVV10": 0.02, "rev-vdW-DF2": 0.03, "RPBE": 0.01}, "agreement": "The slab's 2 methods with dispersion span 0.01 eV.", "zero_point_term_to_add_eV": {"r²SCAN+rVV10": -0.01}}, {"quantity": "largest rise", "definition": "Each method's own largest rise from one state to a later one, between the reactants and the products, among the states that it calculated. In r²SCAN+rVV10 it's from the surface before the step to the products apart.", "eV": {"r²SCAN+rVV10": 4.35, "rev-vdW-DF2": 4.37, "RPBE": 3.01}, "agreement": "The slab's 2 methods with dispersion span 0.02 eV, or 0% of r²SCAN+rVV10's value.", "zero_point_term_to_add_eV": {"r²SCAN+rVV10": -0.05}}, {"quantity": "reaction energy", "definition": "The energy of the products apart less that of the surface before the step. It's negative where the step releases energy. The surface after is the lowest of 3 relaxed forms.", "eV": {"r²SCAN+rVV10": 4.35, "rev-vdW-DF2": 4.37, "RPBE": 3.01}, "agreement": "The slab's 2 methods with dispersion agree on the sign, and span 0.02 eV, or 0% of r²SCAN+rVV10's value. RPBE, without dispersion, has the same sign as r²SCAN+rVV10.", "zero_point_term_to_add_eV": {"r²SCAN+rVV10": -0.05}}, {"quantity": "reaction energy before anything leaves", "definition": "The energy of the path's end less that of the surface before the step. The path's end may not be the adsorbed product's lowest form.", "eV": {"r²SCAN+rVV10": 0.73, "rev-vdW-DF2": 0.76, "RPBE": 0.86}, "zero_point_term_to_add_eV": {"r²SCAN+rVV10": -0.02}}, {"quantity": "desorption energy of what leaves", "definition": "The energy of the products apart less that of the path's end. It includes the surface's relaxation afterwards, and no barrier to it was searched for. The path's end may not be the adsorbed product's lowest form.", "eV": {"r²SCAN+rVV10": 3.63, "rev-vdW-DF2": 3.61, "RPBE": 2.15}, "agreement": "The slab's 2 methods with dispersion agree on the sign, and span 0.02 eV, or 1% of r²SCAN+rVV10's value. RPBE, without dispersion, has the same sign as r²SCAN+rVV10.", "zero_point_term_to_add_eV": {"r²SCAN+rVV10": -0.03}}, {"quantity": "reaction energy to the lowest adsorbed product found", "definition": "The energy of the lowest adsorbed product of a separate search, to which no path was calculated, less that of the surface before the step. In it the adatom is on 5 terrace atoms, and has F at 1.96 Å (on 1 terrace atom), F at 2.04 Å (on 1 terrace atom) and F at 2.11 Å (on 2 terrace atoms).", "eV": {"r²SCAN+rVV10": 0.66, "rev-vdW-DF2": 0.52, "RPBE": 0.46}}, {"quantity": "desorption energy from the lowest adsorbed product found", "definition": "The energy of the products apart less that of this adsorbed product. No barrier to it was searched for.", "eV": {"r²SCAN+rVV10": 3.69, "rev-vdW-DF2": 3.85, "RPBE": 2.55}, "agreement": "The slab's 2 methods with dispersion agree on the sign, and span 0.16 eV, or 4% of r²SCAN+rVV10's value. RPBE, without dispersion, has the same sign as r²SCAN+rVV10."}], "rate_constants": {"about": "log₁₀ of rates in s⁻¹ over one saddle at one site, by harmonic transition-state theory. Each takes its method's energies, and r²SCAN+rVV10's quantum vibrations of the atoms that the zero-point terms cover, with those under 50 cm⁻¹ raised to that. The spread is that of the methods with dispersion. It isn't the whole error, since tunnelling, other paths, anharmonic motion and the other atoms' entropy are left out. None is given where a barrier is too low for the theory, or from a molecule that the method binds by under 3kT. They haven't been checked against measurements, and aren't rates of growth or etching.", "tables": [{"of": "From the surface before the step over saddle 1. The products lie above this saddle, so the whole step can be far slower.", "rates": [{"celsius": 25, "log10_per_second": {"r²SCAN+rVV10": 0.3, "rev-vdW-DF2": 0.8, "RPBE": 0.6}, "spread_in_decades": 0.5}, {"celsius": 250, "log10_per_second": {"r²SCAN+rVV10": 5.8, "rev-vdW-DF2": 6.2, "RPBE": 6.1}, "spread_in_decades": 0.4}, {"celsius": 600, "log10_per_second": {"r²SCAN+rVV10": 8.8, "rev-vdW-DF2": 9.0, "RPBE": 8.9}, "spread_in_decades": 0.2}]}]}, "notes": ["In the surface after the step the other adsorbed F atoms are in the lowest arrangement that was relaxed for this record, so the energies to the gas include their rearranging.", "rev-vdW-DF2's values are less sure, since the program warned of the surface before the step, saddle 1, intermediate 1, saddle 2, the path's end and the surface after the step (unconfirmed state).", "In rev-vdW-DF2 the atoms' moments differ much from r²SCAN+rVV10's in the surface before the step, saddle 1, intermediate 1, saddle 2, the path's end and the surface after the step.", "In RPBE the atoms' moments differ much from r²SCAN+rVV10's in the surface before the step, saddle 1, intermediate 1, saddle 2, the path's end and the surface after the step."], "states": {"about": "All of these are r²SCAN+rVV10's, unless a key names another method. An atom's number is its place in the cell, and a bonded neighbour is any atom within about 1.3 times the sum of the covalent radii, which at a saddle can be a mere contact. Energies count from the surface before the step, with any arriving gas far away. An imaginary wavenumber is from DFT's curvature along a direction that the optimiser's model gave, so its size is a lower limit. Bader's charges are left out where their basins were doubtful, and on a slab with covalent bonds between like atoms, where their signs can mislead. Löwdin's are on another scale, and are too positive by the electrons that their orbitals miss, as their mean shows. Atoms' moments are Hirshfeld's. Where a molecule has no bound empty level, its LUMO is a state of its box. A d band's centre is taken from 10 eV below the Fermi level to 5 eV above. The dipole is the whole cell's, and is positive where its positive end is on top.", "in_order": [{"state": "the surface before the step", "is": "a minimum", "energy_eV": 0.0, "lengths_Å": {"Ti65–F69": 4.57, "Ti50–F69": 3.61, "Ti61–F69": 2.06, "Ti62–F69": 4.53}, "bonded_neighbours_Å": {"Ti50": "F66 2.14, 10 Ti at 2.70 to 3.06", "Ti61": "F69 2.06, 9 Ti at 2.75 to 3.06", "Ti62": "9 Ti at 2.72 to 3.04", "Ti65": "F67 1.96, F66 2.03, Ti54 2.32, Ti59 2.99, Ti50 3.04, Ti55 3.11, Ti49 3.33", "F69": "Ti61 2.06, Ti64 2.08, Ti49 2.13"}, "loewdin_charges_e": {"Ti50": 0.32, "Ti61": 0.35, "Ti62": 0.2, "Ti65": 0.6, "F69": -0.5, "mean of all atoms": 0.15}, "moments_muB": {"cell": 12.22, "Ti50": -0.63, "Ti61": -0.85, "Ti62": -1.29, "Ti65": 0.86, "F69": -0.03}, "work_function_eV": 3.85, "d_band_centres_from_the_fermi_level_eV": {"Ti50": 1.01, "Ti61": 0.95, "Ti62": 1.07, "Ti65": 1.05}, "cell's_moment_by_method_muB": {"r²SCAN+rVV10": 12.2, "rev-vdW-DF2": 9.5, "RPBE": 12.7}, "dipole_e_Å": 0.16}, {"state": "the path's start", "is": "a minimum", "energy_eV": 0.47, "lengths_Å": {"Ti65–F69": 4.56, "Ti50–F69": 2.14, "Ti61–F69": 3.7, "Ti62–F69": 2.08}, "other_bonds_since_the_reactants": "Ti51–F69, Ti53–F67 and Ti58–F67 formed, and Ti49–F69, Ti59–F67 and Ti64–F69 parted"}, {"state": "saddle 1", "is": "a saddle", "energy_eV": 0.78, "lengths_Å": {"Ti65–F69": 4.16, "Ti50–F69": 2.05, "Ti61–F69": 4.09, "Ti62–F69": 2.83}, "angles_deg": {"Ti50–F69–Ti65": 49, "Ti61–F69–Ti65": 79, "Ti62–F69–Ti65": 122}, "imaginary_wavenumber_per_cm": 165, "bonded_neighbours_Å": {"Ti50": "F69 2.05, F66 2.15, 10 Ti at 2.83 to 3.20", "Ti61": "9 Ti at 2.70 to 3.04", "Ti62": "9 Ti at 2.72 to 3.08", "Ti65": "F66 2.00, F67 2.00, Ti54 2.34, Ti53 2.92, Ti49 2.95, Ti50 3.20, Ti58 3.20", "F69": "Ti51 2.01, Ti50 2.05"}, "loewdin_charges_e": {"Ti50": 0.53, "Ti61": 0.18, "Ti62": 0.25, "Ti65": 0.6, "F69": -0.53, "mean of all atoms": 0.15}, "moments_muB": {"cell": 9.46, "Ti61": -1.25, "Ti62": -1.14, "Ti65": 0.85, "F69": -0.05}, "work_function_eV": 3.71, "dipole_e_Å": 0.26, "other_bonds_since_the_reactants": "Ti51–F69, Ti53–Ti65, Ti53–F67 and Ti58–F67 formed, and Ti49–F69, Ti59–F67 and Ti64–F69 parted"}, {"state": "intermediate 1", "is": "a minimum", "energy_eV": 0.16, "lengths_Å": {"Ti65–F69": 3.64, "Ti50–F69": 2.12, "Ti61–F69": 4.76, "Ti62–F69": 3.8}, "bonded_neighbours_Å": {"Ti50": "F69 2.12, F66 2.14, 10 Ti at 2.82 to 3.24", "Ti61": "9 Ti at 2.72 to 3.05", "Ti62": "9 Ti at 2.71 to 3.10", "Ti65": "F66 2.00, F67 2.00, Ti54 2.34, Ti53 2.90, Ti49 2.96, Ti58 3.16, Ti50 3.24", "F69": "Ti55 2.07, Ti51 2.09, Ti50 2.12"}, "loewdin_charges_e": {"Ti50": 0.52, "Ti61": 0.18, "Ti62": 0.18, "Ti65": 0.6, "F69": -0.51, "mean of all atoms": 0.15}, "moments_muB": {"cell": 9.6, "Ti50": -0.79, "Ti61": -1.25, "Ti62": -1.27, "Ti65": 0.83, "F69": -0.04}, "work_function_eV": 3.69, "dipole_e_Å": 0.27, "other_bonds_since_the_reactants": "Ti51–F69, Ti53–Ti65, Ti53–F67, Ti55–F69 and Ti58–F67 formed, and Ti49–F69, Ti59–F67 and Ti64–F69 parted"}, {"state": "saddle 2", "is": "a saddle", "lengths_Å": {"Ti65–F69": 2.44, "Ti50–F69": 2.12, "Ti61–F69": 4.85, "Ti62–F69": 4.44}, "angles_deg": {"Ti50–F69–Ti65": 86, "Ti61–F69–Ti65": 85, "Ti62–F69–Ti65": 120}, "imaginary_wavenumber_per_cm": 116, "bonded_neighbours_Å": {"Ti50": "F69 2.12, F66 2.16, 10 Ti at 2.81 to 3.11", "Ti61": "9 Ti at 2.70 to 3.05", "Ti62": "9 Ti at 2.72 to 3.07", "Ti65": "F67 2.02, F66 2.08, F69 2.44, Ti54 2.31, Ti49 3.00, Ti53 3.00, Ti50 3.11, Ti58 3.19, Ti55 3.28", "F69": "Ti55 2.03, Ti50 2.12, Ti65 2.44"}, "loewdin_charges_e": {"Ti50": 0.49, "Ti61": 0.19, "Ti62": 0.19, "Ti65": 0.67, "F69": -0.54, "mean of all atoms": 0.15}, "moments_muB": {"cell": 9.26, "Ti50": -0.95, "Ti61": -1.27, "Ti62": -1.3, "Ti65": 0.9, "F69": -0.04}, "work_function_eV": 3.74, "dipole_e_Å": 0.24, "other_bonds_since_the_reactants": "Ti53–F67, Ti55–F69 and Ti58–F67 formed, and Ti49–F69, Ti59–F67 and Ti64–F69 parted"}, {"state": "the path's end", "is": "a minimum", "energy_eV": 0.73, "lengths_Å": {"Ti65–F69": 2.2, "Ti50–F69": 2.17, "Ti61–F69": 4.91, "Ti62–F69": 4.64}, "bonded_neighbours_Å": {"Ti50": "F66 2.16, F69 2.17, 10 Ti at 2.76 to 3.09", "Ti61": "9 Ti at 2.70 to 3.06", "Ti62": "9 Ti at 2.72 to 3.09", "Ti65": "F67 2.02, F66 2.11, F69 2.20, Ti54 2.32, Ti49 3.00, Ti53 3.01, Ti50 3.07, Ti58 3.19, Ti55 3.24", "F69": "Ti55 2.06, Ti50 2.17, Ti65 2.20"}, "loewdin_charges_e": {"Ti50": 0.48, "Ti61": 0.19, "Ti62": 0.2, "Ti65": 0.69, "F69": -0.53, "mean of all atoms": 0.15}, "moments_muB": {"cell": 8.97, "Ti50": -1.04, "Ti61": -1.28, "Ti62": -1.32, "Ti65": 0.86, "F69": -0.04}, "work_function_eV": 3.76, "dipole_e_Å": 0.23, "other_bonds_since_the_reactants": "Ti53–F67, Ti55–F69 and Ti58–F67 formed, and Ti49–F69, Ti59–F67 and Ti64–F69 parted"}, {"state": "the surface after the step", "is": "a minimum", "bonded_neighbours_Å": {"Ti50": "9 Ti at 2.76 to 2.95", "Ti61": "9 Ti at 2.75 to 2.97", "Ti62": "9 Ti at 2.75 to 2.96"}, "loewdin_charges_e": {"Ti50": 0.22, "Ti61": 0.2, "Ti62": 0.2, "mean of all atoms": 0.17}, "moments_muB": {"cell": 4.88, "Ti50": -1.43, "Ti61": -1.39, "Ti62": -1.36}, "work_function_eV": 3.99, "cell's_moment_by_method_muB": {"r²SCAN+rVV10": 4.9, "rev-vdW-DF2": 10.6, "RPBE": 6.9}, "dipole_e_Å": 0.05}, {"state": "the leaving gas", "is": "a molecule of TiF₃", "lengths_Å": {"Ti65–F69": 1.77}, "bonded_neighbours_Å": {"Ti65": "F67 1.77, F66 1.77, F69 1.77", "F69": "Ti65 1.77"}, "bader_charges_e": {"Ti65": 1.99, "F69": -0.66}, "loewdin_charges_e": {"Ti65": 1.46, "F69": -0.46, "mean of all atoms": 0.02}, "moments_muB": {"molecule": 1.0, "Ti65": 0.99}, "homo_lumo_gap_eV": {"r²SCAN+rVV10": 2.22}}]}, "structures": {"about": "Positions in Å of the reacting groups and the atoms that hold them, with the vacuum along +z. The minima and saddles are r²SCAN+rVV10's. The slab is periodic in its plane, so two bonded atoms may be printed a cell apart.", "the path's start": "Ti49 1.55 0.96 13.10; Ti50 0.14 3.42 13.21; Ti51 -1.38 5.87 13.07; Ti53 4.33 0.97 13.18; Ti54 2.91 3.44 12.36; Ti55 1.50 5.86 12.85; Ti58 5.71 3.41 13.12; Ti61 -1.49 0.85 12.78; Ti62 -2.87 3.38 13.02; Ti65 2.92 3.05 14.67; F66 1.04 2.40 14.86; F67 4.81 2.40 14.81; F69 -1.49 4.19 14.36", "saddle 1": "Ti49 1.56 0.94 13.10; Ti50 0.11 3.38 13.20; Ti51 -1.45 5.90 13.07; Ti53 4.34 0.97 13.17; Ti54 2.91 3.44 12.37; Ti55 1.53 5.85 12.86; Ti58 5.70 3.43 13.12; Ti61 -1.46 0.89 12.80; Ti62 -2.96 3.33 12.96; Ti65 2.93 3.03 14.67; F66 1.06 2.36 14.84; F67 4.83 2.40 14.80; F69 -0.93 4.57 14.49", "saddle 2": "Ti49 1.55 0.95 13.06; Ti50 0.08 3.38 13.17; Ti51 -1.50 5.95 13.00; Ti53 4.34 0.99 13.18; Ti54 2.97 3.40 12.27; Ti55 1.55 5.77 13.03; Ti58 5.68 3.44 13.14; Ti61 -1.50 0.87 12.83; Ti62 -2.98 3.33 12.96; Ti65 2.85 3.19 14.57; F66 1.03 2.19 14.70; F67 4.72 2.46 14.81; F69 0.92 4.68 14.62", "the path's end": "Ti49 1.55 0.95 13.06; Ti50 0.11 3.40 13.21; Ti51 -1.48 5.94 12.97; Ti53 4.34 0.98 13.18; Ti54 2.98 3.39 12.26; Ti55 1.54 5.76 13.07; Ti58 5.69 3.43 13.14; Ti61 -1.49 0.88 12.83; Ti62 -2.97 3.33 12.96; Ti65 2.85 3.19 14.57; F66 1.02 2.13 14.69; F67 4.72 2.46 14.81; F69 1.14 4.57 14.72"}, "notes_on_the_results": {"doubts": ["This slab's lowest state is magnetic in r²SCAN+rVV10, and more weakly so in RPBE, which wasn't checked against a measurement.", "The path's start lies 0.47 eV above the surface before the step. No path up to it was converged, so a higher saddle may lie there."]}, "run_times": ["search for an adatom's site with the learned potential PET-MAD and D3(BJ), 2 runs (71 atoms): 308 to 332 s each on 16 vCPUs (AMD EPYC, Intel Xeon).", "r²SCAN+rVV10 relaxation, with the learned potential PET-MAD choosing the steps, 12 runs (67 to 71 atoms): 563 to 1,478 s each on 32 vCPUs (AMD EPYC, AMD EPYC 9755, Intel Xeon).", "r²SCAN+rVV10 single point, with a search for lower electronic states, 16 runs (67 to 71 atoms): 338 to 1,297 s each on 32 vCPUs (AMD EPYC, AMD EPYC 9755, Intel Xeon).", "r²SCAN+rVV10 relaxations of a molecule in the DFT code, from several shapes and spins (4 atoms): 275 s on 8 vCPUs (AMD EPYC).", "starts for a second search with the learned potential PET-MAD and D3(BJ), 2 runs (71 atoms): 240 to 441 s each on 8 vCPUs (AMD EPYC).", "searches for saddles and their ends with a learned potential, and not DFT, 7 runs (71 atoms): 21 to 117 s each on one shared H100.", "single points on a second search's paths with the learned potential PET-MAD and D3(BJ), 2 runs (71 atoms): 67 to 69 s each on 4 vCPUs (Intel Xeon).", "search for the step's paths with the learned potential PET-MAD and D3(BJ), 2 runs (71 atoms): 841 to 1,477 s each on 16 vCPUs (AMD EPYC, Intel Xeon).", "r²SCAN+rVV10 search for saddles and their ends in the DFT code, with the learned potential PET-MAD choosing the steps (71 atoms): 6,290 s on 32 vCPUs (AMD EPYC).", "relaxations with the learned potential PET-MAD and D3(BJ) (67 atoms): 281 s on 8 vCPUs (AMD EPYC).", "r²SCAN+rVV10 relaxation of a molecule in the DFT code, with the learned potential PET-MAD choosing the steps, 2 runs (4 atoms): 83 to 90 s each on 8 vCPUs (Intel Xeon).", "r²SCAN+rVV10 single point of a molecule in the DFT code, with a search for lower electronic states, 2 runs (4 atoms): 57 to 63 s each on 8 vCPUs (Intel Xeon).", "rev-vdW-DF2 single point of a molecule in the DFT code, with a search for lower electronic states (4 atoms): 38 s on 8 vCPUs (Intel Xeon).", "RPBE single point of a molecule in the DFT code, with a search for lower electronic states (4 atoms): 17 s on 8 vCPUs (Intel Xeon).", "rev-vdW-DF2 single point, with a search for lower electronic states, 3 runs (71 atoms): 1,258 to 1,518 s each on 32 vCPUs (AMD EPYC 9755, Intel Xeon).", "RPBE single point, with a search for lower electronic states, 3 runs (71 atoms): 330 to 720 s each on 32 vCPUs (AMD EPYC 9755, Intel Xeon).", "rev-vdW-DF2 single points on 4 structures in the DFT code, with a search for lower electronic states (71 atoms): 6,332 s on 32 vCPUs (Intel Xeon).", "RPBE single points on 4 structures in the DFT code, with a search for lower electronic states (71 atoms): 1,074 s on 32 vCPUs (Intel Xeon).", "r²SCAN+rVV10 force constants by finite differences in the DFT code, 6 runs (67 to 71 atoms): 1,193 to 3,768 s each on 32 vCPUs (AMD EPYC 9755, Intel Xeon).", "r²SCAN+rVV10 force constants by finite differences in the DFT code (4 atoms): 210 s on 8 vCPUs (Intel Xeon).", "relaxations with a learned potential, and not DFT (71 atoms): 1 s on one shared H100.", "r²SCAN+rVV10 rough relaxation of a proposed saddle across its mode in the DFT code, with the learned potential PET-MAD choosing the steps, 2 runs (71 atoms): 888 to 950 s each on 32 vCPUs (AMD EPYC 9755).", "r²SCAN+rVV10 rough relaxation of a proposed minimum in the DFT code, with the learned potential PET-MAD choosing the steps (71 atoms): 870 s on 32 vCPUs (AMD EPYC 9755)."]}